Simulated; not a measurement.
{"material": "amorphous SiO₂/largely crystalline HfO₂ with an oxide layer of 75% Ag and 25% C", "family": "dipole layers between amorphous silica and largely crystalline hafnia", "design": {"dopant": "C", "codopant": "Ag", "share": 75}, "added_cations_1e14_per_cm2": {"Ag": 5.44, "C": 1.81}, "method": "Learned potentials made this structure. NEP89 quenched the two films, and PET-MAD relaxed them, and then, with every mass set to 25 u, melted the middle of the stack at 5000 K, held it at 3200 K for 4.5 ps, cooled it to 1400 K in 9 ps and then to 100 K, and relaxed it. r²SCAN at 500 eV (PAW, Γ point, dipole correction) then relaxed it for up to 12 steps, towards 0.12 eV/Å. Atoms tagged 0 stayed where the potentials put them, and those tagged 2 moved as one body. The undoped stacks' and crystalline oxides' values were calculated beforehand in the DFT code, with the same PAW files. A threshold shift is the vacuum step of a blank, which is the same stack with a layer of HfO₂, less this stack's. In trials with C alone, no chain of bonds joined the silica to the hafnia in 12 of 16 cells. The shift of such a cell is that of two separate faces with the oxide between them, and not of a bonded gate stack. About half of the carbon was free CO₂.", "check_against_measurements": "This method missed its check: for six elements, differences between mean shifts were 0.32 V off, where 0.25 was allowed and predicting no change gives 0.44. That supports a large change's direction, and not its size. The other quantities are unchecked. No measured shift was compared for Ag. No measured shift was compared for C.", "limits": "There is no silicon channel, gate metal or fixed charge, and the layer was put at the interface by hand. The potentials have no explicit long-range electrostatics. PET-MAD's energies favour large dipoles more than r²SCAN's do, so it probably exaggerates differences between layers. The slab's free faces can set its gap. The melt's height is fixed by an assumed volume for each oxide, which the added thickness mostly repeats.", "note": "This is one small glass. Its step scatters from glass to glass by 0.6 to 1.2 V, depending on the layer, so only the mean of many is a prediction. A state's shares are as the DFT code divides it among the atoms, and another division would give other shares.", "zero_of_the_shifts": "The blank only adds HfO₂ to HfO₂, which should shift nothing, yet its vacuum step lies 0.26 ± 0.05 V from that of the stack with no layer, for an unknown cause. So the zero of these shifts is unsure by about that much, and those from the blank were mostly more negative than the measured ones.", "threshold_shift_of_all_cells_V": {"mean": -0.906, "standard_error": 0.093, "cells": 125, "mean_from_the_stack_with_no_layer": -0.631}, "r2SCAN": {"vacuum_step_hafnia_less_silica_eV": -2.032, "slab_gap_eV": 1.431, "highest_filled_state_shares": {"O": 0.56, "Si": 0.03, "Hf": 0.0, "Ag": 0.4, "C": 0.0}, "lowest_empty_state_shares": {"O": 0.4, "Si": 0.01, "Hf": 0.1, "Ag": 0.48, "C": 0.0}, "threshold_shift_V": 0.17, "largest_force_left_eV_per_angstrom": 0.699, "dopants": {"Ag": {"effective_coordination_number": 3.4, "oxygen_bond_angstrom": 2.324, "share_of_its_oxygens_on_Si": 0.38, "share_of_its_oxygens_on_Hf": 0.71}, "C": {"effective_coordination_number": 2.48, "oxygen_bond_angstrom": 1.225, "share_of_its_oxygens_on_Si": 0.2, "share_of_its_oxygens_on_Hf": 0.2}}, "Si_O_Si_bridges": 45, "oxygens_on_one_Si": 6, "O_O_bonds": 0}, "structure_from_the_learned_potentials": {"cell_angstrom": [10.5, 10.5, 29.0], "elements": "O O O O Si O Si O O O O O Si O O Si Si Si O Si Si O O O Si O Si O O Si O O O Si O O O O O Si Si O O Si O O O O O Si Si O O O O O O Si Si O Si O O O Si Si O O Si O O Si O Hf Hf O O O O O O O O O O O O Hf O O Hf Hf O O O Hf Hf O O Hf O Hf Hf O Hf Hf Hf Hf O O Hf O Hf O O O O O O O O O O Hf O O O O Hf Hf Hf Hf O O O O Hf O Hf O O Hf O O O Ag O Ag O Ag O O O Ag Ag C Ag C O", "tags": "010011110010000101000110111100010010000011101100100010111111000110101101212112222211122112221222111211121121112222121111211121222112122222212111111111111111111", "positions_angstrom": [[7.958, 3.794, 7.709], [6.194, 8.678, 10.118], [5.118, 6.359, 5.409], [9.864, 5.05, 6.158], [2.905, 9.551, 9.708], [0.835, 2.724, 9.894], [4.427, 5.358, 13.201], [7.105, 10.023, 12.213], [9.252, 0.925, 7.86], [0.346, 1.408, 5.727], [5.007, 4.176, 12.237], [6.62, 9.999, 7.723], [1.799, 3.466, 8.671], [5.679, 4.941, 7.498], [5.818, 0.955, 5.55], [10.471, 7.678, 12.223], [1.825, 1.175, 6.405], [6.205, 8.784, 11.74], [1.164, 7.209, 6.616], [4.845, 2.131, 6.1], [5.746, 4.946, 5.865], [6.282, 3.683, 9.803], [6.668, 2.2, 11.877], [1.703, 10.051, 6.41], [0.989, 1.261, 10.563], [4.801, 9.113, 12.436], [7.89, 6.356, 11.738], [7.502, 4.791, 11.878], [5.318, 7.782, 7.738], [0.31, 5.913, 7.19], [3.46, 8.271, 6.064], [3.211, 5.077, 14.193], [8.858, 8.914, 8.889], [5.643, 9.071, 8.672], [2.812, 8.614, 11.044], [2.117, 8.838, 8.489], [7.311, 4.863, 5.4], [4.976, 3.59, 5.348], [1.847, 2.175, 7.693], [2.095, 8.552, 6.89], [9.363, 7.474, 9.462], [10.288, 9.245, 12.694], [7.878, 0.723, 10.062], [9.296, 1.217, 6.231], [9.182, 6.752, 12.605], [3.219, 3.798, 9.256], [4.357, 10.012, 8.99], [9.771, 6.56, 8.215], [8.151, 6.664, 10.169], [6.4, 3.652, 8.182], [5.002, 7.804, 6.138], [8.697, 2.614, 5.655], [0.021, 7.681, 10.581], [8.28, 0.032, 5.681], [10.386, 0.189, 10.059], [8.966, 1.166, 12.546], [4.076, 6.609, 12.243], [9.052, 0.02, 9.167], [7.65, 0.929, 11.66], [1.217, 6.958, 12.91], [6.719, 10.214, 6.085], [3.318, 1.574, 5.827], [5.481, 2.404, 7.611], [0.956, 1.14, 12.212], [10.276, 0.341, 13.038], [8.514, 4.124, 6.212], [2.396, 0.538, 10.124], [6.064, 8.851, 5.461], [6.355, 3.736, 11.434], [6.731, 7.356, 12.252], [1.253, 4.799, 7.922], [3.502, 8.115, 12.478], [6.303, 2.457, 21.828], [9.152, 9.354, 19.382], [7.768, 2.455, 23.22], [8.182, 8.876, 15.607], [2.138, 2.992, 18.621], [1.05, 5.958, 21.831], [1.05, 9.462, 21.828], [1.053, 2.46, 21.837], [9.026, 9.47, 21.63], [3.814, 7.711, 23.587], [9.887, 0.695, 19.954], [9.911, 2.621, 17.733], [2.064, 5.669, 18.719], [6.62, 4.203, 23.65], [3.777, 9.472, 21.631], [0.776, 4.17, 17.887], [2.151, 7.598, 16.46], [3.812, 4.209, 23.597], [5.19, 7.706, 22.121], [7.773, 5.954, 23.219], [10.067, 6.006, 17.856], [1.375, 7.71, 23.64], [9.028, 2.458, 21.638], [5.184, 0.708, 22.12], [3.741, 2.25, 19.424], [4.99, 9.71, 17.669], [8.005, 10.255, 18.043], [10.434, 0.71, 22.122], [5.116, 0.68, 19.999], [8.731, 7.227, 16.494], [4.035, 9.503, 19.433], [6.626, 7.705, 23.646], [3.782, 6.102, 19.632], [6.2, 0.873, 17.694], [7.773, 9.459, 23.217], [1.646, 6.395, 14.88], [10.296, 9.032, 17.652], [2.629, 8.022, 19.342], [2.522, 5.958, 23.217], [6.3, 9.457, 21.831], [2.521, 2.459, 23.225], [9.06, 4.209, 23.594], [5.777, 5.701, 14.203], [1.368, 0.707, 23.649], [10.262, 4.272, 19.95], [7.273, 6.014, 15.783], [5.049, 7.627, 19.993], [7.148, 1.981, 18.998], [9.06, 0.707, 23.595], [10.262, 6.917, 15.359], [3.012, 8.236, 14.04], [8.912, 5.963, 19.557], [6.617, 0.708, 23.646], [7.213, 1.101, 15.989], [3.81, 0.71, 23.593], [1.372, 4.211, 23.652], [10.438, 7.71, 22.118], [8.889, 2.612, 19.475], [8.828, 0.072, 16.176], [10.436, 4.207, 22.126], [10.323, 7.7, 19.995], [9.027, 5.96, 21.634], [9.064, 7.711, 23.587], [3.78, 5.955, 21.634], [2.521, 9.462, 23.215], [3.777, 2.462, 21.639], [5.185, 4.204, 22.125], [4.587, 4.262, 19.916], [6.301, 5.953, 21.835], [1.154, 7.468, 18.169], [8.102, 7.553, 18.572], [1.434, 4.753, 16.131], [4.693, 2.253, 17.633], [4.249, 1.996, 9.832], [10.304, 0.442, 14.681], [1.426, 9.514, 15.281], [2.709, 0.461, 19.196], [6.024, 4.296, 17.965], [7.79, 4.442, 19.243], [0.351, 4.194, 13.527], [1.832, 4.32, 11.749], [0.897, 0.78, 17.978], [3.559, 3.773, 16.286], [1.088, 4.25, 12.626], [4.221, 8.928, 15.795], [6.023, 5.843, 15.481], [5.135, 5.788, 16.362]]}, "structure_after_r2SCAN": {"cell_angstrom": [10.5, 10.5, 29.0], "elements": "O O O O Si O Si O O O O O Si O O Si Si Si O Si Si O O O Si O Si O O Si O O O Si O O O O O Si Si O O Si O O O O O Si Si O O O O O O Si Si O Si O O O Si Si O O Si O O Si O Hf Hf O O O O O O O O O O O O Hf O O Hf Hf O O O Hf Hf O O Hf O Hf Hf O Hf Hf Hf Hf O O Hf O Hf O O O O O O O O O O Hf O O O O Hf Hf Hf Hf O O O O Hf O Hf O O Hf O O O Ag O Ag O Ag O O O Ag Ag C Ag C O", "tags": "010011110010000101000110111100010010000011101100100010111111000110101101212112222211122112221222111211121121112222121111211121222112122222212111111111111111111", "positions_angstrom": [[7.958, 3.794, 7.709], [6.242, 8.693, 10.099], [5.118, 6.359, 5.409], [9.864, 5.05, 6.158], [2.905, 9.591, 9.661], [0.797, 2.754, 9.866], [4.52, 5.399, 13.063], [7.125, 10.048, 12.219], [9.252, 0.925, 7.86], [0.346, 1.408, 5.727], [5.063, 4.172, 12.156], [6.62, 9.999, 7.723], [1.799, 3.466, 8.671], [5.679, 4.941, 7.498], [5.818, 0.955, 5.55], [10.552, 7.686, 12.147], [1.825, 1.175, 6.405], [6.254, 8.807, 11.713], [1.164, 7.209, 6.616], [4.845, 2.131, 6.1], [5.746, 4.946, 5.865], [6.344, 3.678, 9.798], [6.778, 2.233, 11.899], [1.703, 10.051, 6.41], [1.004, 1.282, 10.488], [4.828, 9.125, 12.36], [7.944, 6.383, 11.734], [7.568, 4.819, 11.877], [5.318, 7.782, 7.738], [0.31, 5.913, 7.19], [3.46, 8.271, 6.064], [3.33, 5.166, 14.104], [8.858, 8.914, 8.889], [5.643, 9.071, 8.672], [2.802, 8.658, 10.983], [2.117, 8.838, 8.489], [7.311, 4.863, 5.4], [4.976, 3.59, 5.348], [1.847, 2.175, 7.693], [2.095, 8.552, 6.89], [9.367, 7.481, 9.443], [10.47, 9.248, 12.675], [7.907, 0.726, 10.067], [9.296, 1.217, 6.231], [9.244, 6.81, 12.572], [3.208, 3.8, 9.269], [4.357, 10.012, 8.99], [9.771, 6.56, 8.215], [8.171, 6.673, 10.164], [6.4, 3.652, 8.182], [5.002, 7.804, 6.138], [8.697, 2.614, 5.655], [0.046, 7.726, 10.519], [8.28, 0.032, 5.681], [10.399, 0.19, 10.041], [9.034, 1.107, 12.552], [4.138, 6.624, 12.088], [9.059, 0.015, 9.158], [7.705, 0.932, 11.661], [1.314, 6.874, 12.692], [6.719, 10.214, 6.085], [3.318, 1.574, 5.827], [5.481, 2.404, 7.611], [1.04, 1.171, 12.128], [10.41, 0.348, 12.962], [8.514, 4.124, 6.212], [2.397, 0.578, 10.029], [6.064, 8.851, 5.461], [6.448, 3.746, 11.416], [6.797, 7.399, 12.249], [1.253, 4.799, 7.922], [3.542, 8.119, 12.335], [6.238, 2.626, 21.379], [9.088, 9.527, 18.958], [7.703, 2.623, 22.772], [8.258, 9.27, 15.16], [2.02, 3.124, 18.217], [0.985, 6.126, 21.382], [0.986, 9.63, 21.379], [0.988, 2.629, 21.389], [8.961, 9.639, 21.181], [3.749, 7.88, 23.138], [9.852, 0.879, 19.512], [9.795, 2.746, 17.261], [1.988, 5.777, 18.364], [6.555, 4.371, 23.201], [3.712, 9.64, 21.182], [0.669, 4.322, 17.475], [2.285, 7.717, 16.283], [3.748, 4.378, 23.148], [5.125, 7.874, 21.672], [7.708, 6.123, 22.77], [9.988, 6.181, 17.464], [1.31, 7.878, 23.191], [8.964, 2.627, 21.19], [5.119, 0.876, 21.671], [3.627, 2.403, 19.004], [5.013, 9.848, 17.291], [8.001, 10.528, 17.607], [10.369, 0.879, 21.674], [5.041, 0.84, 19.551], [8.843, 7.672, 16.121], [3.975, 9.638, 19.008], [6.561, 7.874, 23.197], [3.744, 6.255, 19.174], [6.124, 1.065, 17.31], [7.708, 9.627, 22.768], [1.755, 6.561, 14.669], [10.222, 9.099, 17.268], [2.569, 8.14, 19.051], [2.458, 6.126, 22.768], [6.235, 9.625, 21.382], [2.456, 2.627, 22.776], [8.995, 4.378, 23.145], [5.871, 5.731, 14.028], [1.304, 0.876, 23.2], [10.16, 4.424, 19.506], [7.362, 6.41, 15.486], [5.013, 7.785, 19.551], [7.039, 2.206, 18.6], [8.995, 0.875, 23.146], [10.42, 7.276, 15.095], [3.011, 8.249, 13.868], [8.794, 6.15, 19.115], [6.552, 0.876, 23.197], [7.093, 1.437, 15.605], [3.746, 0.879, 23.144], [1.307, 4.38, 23.203], [10.373, 7.879, 21.669], [8.813, 2.768, 19.041], [8.762, 0.504, 15.783], [10.372, 4.375, 21.677], [10.261, 7.87, 19.588], [8.962, 6.129, 21.185], [9.0, 7.88, 23.138], [3.715, 6.124, 21.185], [2.456, 9.63, 22.766], [3.712, 2.631, 21.19], [5.12, 4.372, 21.676], [4.52, 4.409, 19.478], [6.236, 6.122, 21.386], [1.108, 7.579, 17.861], [8.022, 7.814, 18.226], [1.347, 4.881, 15.752], [4.578, 2.394, 17.21], [4.28, 2.062, 9.948], [10.511, 0.599, 14.579], [1.614, 9.744, 15.312], [2.641, 0.586, 18.754], [5.936, 4.472, 17.525], [7.702, 4.618, 18.824], [0.093, 3.892, 13.2], [2.087, 3.895, 11.992], [0.894, 0.978, 17.465], [3.709, 3.766, 15.751], [1.093, 3.887, 12.593], [4.34, 9.019, 15.45], [6.121, 6.142, 15.252], [5.228, 6.234, 16.132]]}, "run_times": ["melt and quench of 2 cells with the learned potential PET-MAD, 64 runs (159 atoms): 2,135 to 7,452 s each on 4 vCPUs (AMD EPYC, Intel Xeon).", "r²SCAN relaxation, 126 runs (159 atoms): 114 to 886 s each on 16 vCPUs (AMD EPYC, Intel Xeon).", "HSE06 single point, 4 runs (159 atoms): 567 to 666 s each on 16 vCPUs (AMD EPYC, Intel Xeon)."]}